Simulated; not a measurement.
{"formula": "V4ZnC2S", "space_group": "P-6m2", "property": "electric field gradients and quadrupole couplings", "method": {"name": "r²SCAN", "program": "dft", "known_error": "In our tests on 74 crystals, 83 quadrupole couplings of various elements lay typically 10% from the measured ones, and within 25% four times in five, though small ones can be far off."}, "notes": ["The gradients are for atoms at rest. Vzz is the tensor's principal value of largest size. A coupling is the size of eQVzz/h, for the isotope's tabulated quadrupole moment Q (Stone, IAEA, INDC(NDS)-0833, 2021). A site's number counts its element's sites in the structure's order."], "caution": "Some of these results are doubtful; see the notes after them.", "values": {"sites": {"V1": {"Vzz_1e21_V_per_m2": 0.41, "asymmetry": 0.0, "Vzz_axis": "along c", "isotope": "51V", "quadrupole_coupling_size_MHz": 0.52, "highest_NQR_line_MHz": 0.111}, "V2": {"Vzz_1e21_V_per_m2": 1.45, "asymmetry": 0.0, "Vzz_axis": "along c", "isotope": "51V", "quadrupole_coupling_size_MHz": 1.82, "highest_NQR_line_MHz": 0.39}, "Zn": {"Vzz_1e21_V_per_m2": -6.78, "asymmetry": 0.0, "isotope": "67Zn", "quadrupole_coupling_size_MHz": 20.0, "highest_NQR_line_MHz": 6.0}, "C": {"Vzz_1e21_V_per_m2": 0.38, "asymmetry": 0.0}, "S": {"Vzz_1e21_V_per_m2": 2.01, "asymmetry": 0.0, "isotope": "33S", "quadrupole_coupling_size_MHz": 3.38, "highest_NQR_line_MHz": 1.69}}}, "structure": {"cell": {"a": 3.014, "c": 11.72}, "sites": [["V", "2g", 0, 0, 0.361], ["V", "2h", "1/3", "2/3", 0.1809], ["Zn", "1a", 0, 0, 0], ["C", "2i", "2/3", "1/3", 0.2644], ["S", "1d", "1/3", "2/3", 0.5]], "relaxed_in": "r²SCAN", "starting_structure": "a calculated one from the Open Quantum Materials Database"}, "ground_state": {"method": "r²SCAN", "program": "dft", "energy_above_hull_meV_per_atom": 90, "magnetic_order": "none"}, "notes_on_the_results": {"notes": ["By Löwdin's projections, V1's d orbitals hold 3.96 electrons, and dxy + dx²−y² − (dxz + dyz)/2 − dz² is +0.07, with z along the axis of Vzz; V2's d orbitals hold 3.97 electrons, and dxy + dx²−y² − (dxz + dyz)/2 − dz² is −0.09, with z along the axis of Vzz. These counts move charge from anions to cations, so they compare only between sites with like neighbours, and to about 0.03 electron. A positive imbalance makes Vzz more positive, but uneven p orbitals, which aren't counted, often outweigh it.", "At Zn, C and S, a coarser mesh of k-points may change the gradient by up to a quarter, or by 0.04 × 10²¹ V/m² where it is small."]}, "run_times": {"this_property": ["r²SCAN single point with electric field gradients (8 atoms, 5,103 k-points): 19 s on 16 vCPUs (AMD EPYC).", "r²SCAN single point with electric field gradients (8 atoms, 2,646 k-points): 41 s on 4 vCPUs (AMD EPYC).", "r²SCAN single point (8 atoms, 1,800 k-points): 33 s on 4 vCPUs (AMD EPYC).", "Together these used 10 vCPU-minutes."]}}